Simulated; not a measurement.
{"material": "amorphous SiO₂ on 4H-SiC", "family": "amorphous insulators on GaN and silicon carbide", "design": {"channel": "4H-SiC", "host": "Si", "guest": null, "share": 0.5, "nitrogen": 0}, "what": "one periodic stack of amorphous SiO₂ and 4H-SiC(0001), with two interfaces", "formula": "C120H24O84Si156", "method": "Quenched from the melt with the learned potential PET-MAD, and partly relaxed in r²SCAN with the channel's inner planes held. The barriers use this stack's line-up, HSE06 edges for the channel, and dielectric-dependent PBE0 edges for the vibrating glass. The channel is two mirrored halves, whose backs are capped with hydrogen and face each other across a gap.", "check_against_measurements": {"summary": "Barriers for holes were compared with 18 photoemission values from three groups, mostly of simple oxides on GaN. A change of insulator within one group's values was 0.63 eV off, against 1.03 eV for predicting no change, but among the metal oxides alone it was hardly better than predicting no change. Barriers for electrons failed the same check (1.6 eV off, no better than no change), and oxynitrides, the interface's own dipole and the other properties are unchecked.", "properties": {"barrier for holes": {"bar": "missed, with an error in a change of 0.63 eV, where 0.5 was allowed and predicting no change gives 1.03", "least_change_taken_as_resolved": "0.65 eV"}}, "failed": {"barrier for electrons": "an error in a change of 1.63 eV, against a bar of 0.50 and 1.60 for predicting no change"}}, "caveats": ["The hybrid's gaps of these glasses can miss those of real films by about 2 eV either way. Silica's is 9.9 eV against a measured 8.9 (Afanas'ev and Stesmans, 2000), and MgO's barriers on GaN are 2.3 eV for holes and 0.1 for electrons, against a measured 1.2 and 2.8 (Supardan and colleagues, 2019)."], "caution": "Some of these results are doubtful; see the notes after them.", "against_photoemission": "In this design's mean, the insulator's conduction edge over the channel's valence edge is 0.31 eV above one group's measured value, and the barrier for holes is 0.62 eV above one group's measured value.", "quench_ps": 13.8, "barriers_ev": {"electrons": 3.135, "holes": 3.558}, "r2scan_gap_at_one_k_point_ev": 3.04, "largest_force_left_ev_angstrom": 0.05, "structure_from_learned_potential": {"lattice_angstrom": [[9.228, 5.328, 0.0], [-9.228, 5.328, 0.0], [0.0, 0.0, 45.647]], "sites_fractional": [["Si", 0.0015, 0.501, 0.6002], ["Si", 0.1718, 0.8379, 0.5977], ["Si", 0.0064, 0.0006, 0.5996], ["Si", 0.1708, 0.3293, 0.5995], ["Si", 0.3314, 0.6702, 0.6031], ["Si", 0.336, 0.1646, 0.5984], ["Si", 0.4961, 0.5015, 0.6015], ["Si", 0.6638, 0.8318, 0.6024], ["Si", 0.5036, 0.0032, 0.5982], ["Si", 0.6707, 0.3372, 0.6008], ["Si", 0.8401, 0.6735, 0.6012], ["Si", 0.836, 0.1726, 0.602], ["C", 0.1673, 0.667, 0.5871], ["C", 0.3377, 0.0017, 0.5838], ["C", 0.1695, 0.165, 0.5851], ["C", 0.3325, 0.5038, 0.5872], ["C", 0.4996, 0.8324, 0.5874], ["C", 0.5024, 0.3367, 0.5877], ["C", 0.6676, 0.6671, 0.5884], ["C", 0.8341, 0.0015, 0.5893], ["C", 0.6708, 0.1706, 0.5864], ["C", 0.8357, 0.5041, 0.5869], ["C", 0.0027, 0.8345, 0.5853], ["C", 0.0036, 0.3338, 0.5871], ["Si", 0.1669, 0.6662, 0.5453], ["Si", 0.3339, 0.0004, 0.5438], ["Si", 0.1669, 0.166, 0.5445], ["Si", 0.3331, 0.5013, 0.5456], ["Si", 0.4995, 0.8323, 0.5456], ["Si", 0.5008, 0.3343, 0.5456], ["Si", 0.6666, 0.6666, 0.546], ["Si", 0.8329, 0.0004, 0.5462], ["Si", 0.6676, 0.1676, 0.5452], ["Si", 0.8336, 0.501, 0.5454], ["Si", 0.0002, 0.8333, 0.5446], ["Si", 0.0004, 0.3331, 0.5454], ["C", 0.1667, 0.5, 0.5315], ["C", 0.3333, 0.8333, 0.5315], ["C", 0.1667, 1.0, 0.5315], ["C", 0.3333, 0.3333, 0.5315], ["C", 0.5, 0.6667, 0.5315], ["C", 0.5, 0.1667, 0.5315], ["C", 0.6667, 0.5, 0.5315], ["C", 0.8333, 0.8333, 0.5315], ["C", 0.6667, 1.0, 0.5315], ["C", 0.8333, 0.3333, 0.5315], ["C", 0.0, 0.6667, 0.5315], ["C", 0.0, 0.1667, 0.5315], ["Si", 0.1667, 0.5, 0.49], ["Si", 0.3333, 0.8333, 0.49], ["Si", 0.1667, 1.0, 0.49], ["Si", 0.3333, 0.3333, 0.49], ["Si", 0.5, 0.6667, 0.49], ["Si", 0.5, 0.1667, 0.49], ["Si", 0.6667, 0.5, 0.49], ["Si", 0.8333, 0.8333, 0.49], ["Si", 0.6667, 1.0, 0.49], ["Si", 0.8333, 0.3333, 0.49], ["Si", 0.0, 0.6667, 0.49], ["Si", 0.0, 0.1667, 0.49], ["C", 0.1667, 0.6667, 0.4762], ["C", 0.3333, 0.0, 0.4762], ["C", 0.1667, 0.1667, 0.4762], ["C", 0.3333, 0.5, 0.4762], ["C", 0.5, 0.8333, 0.4762], ["C", 0.5, 0.3333, 0.4762], ["C", 0.6667, 0.6667, 0.4762], ["C", 0.8333, 0.0, 0.4762], ["C", 0.6667, 0.1667, 0.4762], ["C", 0.8333, 0.5, 0.4762], ["C", 0.0, 0.8333, 0.4762], ["C", 0.0, 0.3333, 0.4762], ["Si", 0.1667, 0.6667, 0.4349], ["Si", 0.3333, 0.0, 0.4349], ["Si", 0.1667, 0.1667, 0.4349], ["Si", 0.3333, 0.5, 0.4349], ["Si", 0.5, 0.8333, 0.4349], ["Si", 0.5, 0.3333, 0.4349], ["Si", 0.6667, 0.6667, 0.4349], ["Si", 0.8333, 0.0, 0.4349], ["Si", 0.6667, 0.1667, 0.4349], ["Si", 0.8333, 0.5, 0.4349], ["Si", 0.0, 0.8333, 0.4349], ["Si", 0.0, 0.3333, 0.4349], ["C", 1.0, 0.5, 0.4212], ["C", 0.1667, 0.8333, 0.4212], ["C", 0.0, 0.0, 0.4212], ["C", 0.1667, 0.3333, 0.4212], ["C", 0.3333, 0.6667, 0.4212], ["C", 0.3333, 0.1667, 0.4212], ["C", 0.5, 0.5, 0.4212], ["C", 0.6667, 0.8333, 0.4212], ["C", 0.5, 1.0, 0.4212], ["C", 0.6667, 0.3333, 0.4212], ["C", 0.8333, 0.6667, 0.4212], ["C", 0.8333, 0.1667, 0.4212], ["Si", 1.0, 0.5, 0.3797], ["Si", 0.1667, 0.8333, 0.3797], ["Si", 0.0, 0.0, 0.3797], ["Si", 0.1667, 0.3333, 0.3797], ["Si", 0.3333, 0.6667, 0.3797], ["Si", 0.3333, 0.1667, 0.3797], ["Si", 0.5, 0.5, 0.3797], ["Si", 0.6667, 0.8333, 0.3797], ["Si", 0.5, 1.0, 0.3797], ["Si", 0.6667, 0.3333, 0.3797], ["Si", 0.8333, 0.6667, 0.3797], ["Si", 0.8333, 0.1667, 0.3797], ["C", 0.1667, 0.6667, 0.3659], ["C", 0.3333, 0.0, 0.3659], ["C", 0.1667, 0.1667, 0.3659], ["C", 0.3333, 0.5, 0.3659], ["C", 0.5, 0.8333, 0.3659], ["C", 0.5, 0.3333, 0.3659], ["C", 0.6667, 0.6667, 0.3659], ["C", 0.8333, 0.0, 0.3659], ["C", 0.6667, 0.1667, 0.3659], ["C", 0.8333, 0.5, 0.3659], ["C", 0.0, 0.8333, 0.3659], ["C", 0.0, 0.3333, 0.3659], ["H", 0.1667, 0.6667, 0.3425], ["H", 0.3333, 0.0, 0.3425], ["H", 0.1667, 0.1667, 0.3425], ["H", 0.3333, 0.5, 0.3425], ["H", 0.5, 0.8333, 0.3425], ["H", 0.5, 0.3333, 0.3425], ["H", 0.6667, 0.6667, 0.3425], ["H", 0.8333, 0.0, 0.3425], ["H", 0.6667, 0.1667, 0.3425], ["H", 0.8333, 0.5, 0.3425], ["H", 0.0, 0.8333, 0.3425], ["H", 0.0, 0.3333, 0.3425], ["Si", 0.999, 0.5087, 0.0009], ["Si", 0.1692, 0.8413, 0.0014], ["Si", 0.9913, 0.9927, 0.9996], ["Si", 0.1645, 0.3305, 0.0001], ["Si", 0.3264, 0.6662, 0.9978], ["Si", 0.3331, 0.1707, 0.0034], ["Si", 0.4979, 0.5037, 0.0004], ["Si", 0.6688, 0.8387, 0.9993], ["Si", 0.4965, 0.0051, 0.9987], ["Si", 0.6697, 0.344, 0.9985], ["Si", 0.8364, 0.6712, 0.0023], ["Si", 0.8416, 0.1796, 0.9976], ["C", 0.1667, 0.672, 0.0137], ["C", 0.3354, 0.004, 0.0159], ["C", 0.1609, 0.1635, 0.014], ["C", 0.3301, 0.5015, 0.0131], ["C", 0.4977, 0.8352, 0.0111], ["C", 0.5027, 0.3393, 0.0139], ["C", 0.6679, 0.6711, 0.0136], ["C", 0.8324, 0.0077, 0.0131], ["C", 0.6687, 0.1729, 0.0106], ["C", 0.8322, 0.5036, 0.015], ["C", 0.0007, 0.8346, 0.0151], ["C", 0.0028, 0.3416, 0.0136], ["Si", 0.167, 0.6675, 0.0551], ["Si", 0.3338, 0.0002, 0.0561], ["Si", 0.1648, 0.1656, 0.0553], ["Si", 0.3324, 0.5004, 0.0548], ["Si", 0.4993, 0.8336, 0.0541], ["Si", 0.5013, 0.3347, 0.0553], ["Si", 0.6669, 0.6674, 0.0552], ["Si", 0.8332, 0.002, 0.0547], ["Si", 0.6671, 0.1677, 0.054], ["Si", 0.8328, 0.5003, 0.0559], ["Si", 0.0003, 0.8337, 0.0559], ["Si", 0.0005, 0.3346, 0.055], ["C", 0.1667, 0.5, 0.0688], ["C", 0.3333, 0.8333, 0.0688], ["C", 0.1667, 1.0, 0.0688], ["C", 0.3333, 0.3333, 0.0688], ["C", 0.5, 0.6667, 0.0688], ["C", 0.5, 0.1667, 0.0688], ["C", 0.6667, 0.5, 0.0688], ["C", 0.8333, 0.8333, 0.0688], ["C", 0.6667, 1.0, 0.0688], ["C", 0.8333, 0.3333, 0.0688], ["C", 0.0, 0.6667, 0.0688], ["C", 0.0, 0.1667, 0.0688], ["Si", 0.1667, 0.5, 0.1103], ["Si", 0.3333, 0.8333, 0.1103], ["Si", 0.1667, 1.0, 0.1103], ["Si", 0.3333, 0.3333, 0.1103], ["Si", 0.5, 0.6667, 0.1103], ["Si", 0.5, 0.1667, 0.1103], ["Si", 0.6667, 0.5, 0.1103], ["Si", 0.8333, 0.8333, 0.1103], ["Si", 0.6667, 1.0, 0.1103], ["Si", 0.8333, 0.3333, 0.1103], ["Si", 0.0, 0.6667, 0.1103], ["Si", 0.0, 0.1667, 0.1103], ["C", 0.1667, 0.6667, 0.1241], ["C", 0.3333, 0.0, 0.1241], ["C", 0.1667, 0.1667, 0.1241], ["C", 0.3333, 0.5, 0.1241], ["C", 0.5, 0.8333, 0.1241], ["C", 0.5, 0.3333, 0.1241], ["C", 0.6667, 0.6667, 0.1241], ["C", 0.8333, 0.0, 0.1241], ["C", 0.6667, 0.1667, 0.1241], ["C", 0.8333, 0.5, 0.1241], ["C", 0.0, 0.8333, 0.1241], ["C", 0.0, 0.3333, 0.1241], ["Si", 0.1667, 0.6667, 0.1655], ["Si", 0.3333, 0.0, 0.1655], ["Si", 0.1667, 0.1667, 0.1655], ["Si", 0.3333, 0.5, 0.1655], ["Si", 0.5, 0.8333, 0.1655], ["Si", 0.5, 0.3333, 0.1655], ["Si", 0.6667, 0.6667, 0.1655], ["Si", 0.8333, 0.0, 0.1655], ["Si", 0.6667, 0.1667, 0.1655], ["Si", 0.8333, 0.5, 0.1655], ["Si", 0.0, 0.8333, 0.1655], ["Si", 0.0, 0.3333, 0.1655], ["C", 1.0, 0.5, 0.1792], ["C", 0.1667, 0.8333, 0.1792], ["C", 0.0, 0.0, 0.1792], ["C", 0.1667, 0.3333, 0.1792], ["C", 0.3333, 0.6667, 0.1792], ["C", 0.3333, 0.1667, 0.1792], ["C", 0.5, 0.5, 0.1792], ["C", 0.6667, 0.8333, 0.1792], ["C", 0.5, 1.0, 0.1792], ["C", 0.6667, 0.3333, 0.1792], ["C", 0.8333, 0.6667, 0.1792], ["C", 0.8333, 0.1667, 0.1792], ["Si", 1.0, 0.5, 0.2206], ["Si", 0.1667, 0.8333, 0.2206], ["Si", 0.0, 0.0, 0.2206], ["Si", 0.1667, 0.3333, 0.2206], ["Si", 0.3333, 0.6667, 0.2206], ["Si", 0.3333, 0.1667, 0.2206], ["Si", 0.5, 0.5, 0.2206], ["Si", 0.6667, 0.8333, 0.2206], ["Si", 0.5, 1.0, 0.2206], ["Si", 0.6667, 0.3333, 0.2206], ["Si", 0.8333, 0.6667, 0.2206], ["Si", 0.8333, 0.1667, 0.2206], ["C", 0.1667, 0.6667, 0.2345], ["C", 0.3333, 0.0, 0.2345], ["C", 0.1667, 0.1667, 0.2345], ["C", 0.3333, 0.5, 0.2345], ["C", 0.5, 0.8333, 0.2345], ["C", 0.5, 0.3333, 0.2345], ["C", 0.6667, 0.6667, 0.2345], ["C", 0.8333, 0.0, 0.2345], ["C", 0.6667, 0.1667, 0.2345], ["C", 0.8333, 0.5, 0.2345], ["C", 0.0, 0.8333, 0.2345], ["C", 0.0, 0.3333, 0.2345], ["H", 0.1667, 0.6667, 0.2579], ["H", 0.3333, 0.0, 0.2579], ["H", 0.1667, 0.1667, 0.2579], ["H", 0.3333, 0.5, 0.2579], ["H", 0.5, 0.8333, 0.2579], ["H", 0.5, 0.3333, 0.2579], ["H", 0.6667, 0.6667, 0.2579], ["H", 0.8333, 0.0, 0.2579], ["H", 0.6667, 0.1667, 0.2579], ["H", 0.8333, 0.5, 0.2579], ["H", 0.0, 0.8333, 0.2579], ["H", 0.0, 0.3333, 0.2579], ["O", 0.0524, 0.8495, 0.6817], ["Si", 0.6763, 0.8252, 0.6729], ["O", 0.1998, 0.911, 0.8765], ["O", 0.8729, 0.5355, 0.9134], ["O", 0.1438, 0.1129, 0.825], ["O", 0.4314, 0.5974, 0.8184], ["O", 0.9093, 0.4196, 0.861], ["O", 0.6963, 0.3447, 0.6367], ["O", 0.8445, 0.883, 0.6765], ["O", 0.4712, 0.9638, 0.881], ["O", 0.6519, 0.8339, 0.7964], ["O", 0.6793, 0.6588, 0.9265], ["O", 0.6533, 0.9655, 0.7477], ["Si", 0.3231, 0.0205, 0.9532], ["O", 0.914, 0.0084, 0.8645], ["Si", 0.8753, 0.017, 0.8988], ["O", 0.8813, 0.3111, 0.8043], ["O", 0.6426, 0.8173, 0.6379], ["Si", 0.2732, 0.6359, 0.6741], ["O", 0.3775, 0.3125, 0.6785], ["O", 0.1509, 0.3058, 0.9645], ["Si", 0.2616, 0.6005, 0.9283], ["O", 0.8741, 0.6511, 0.859], ["O", 0.4907, 0.0069, 0.6339], ["Si", 0.8415, 0.3505, 0.651], ["Si", 0.0254, 0.6635, 0.7825], ["Si", 0.999, 0.1345, 0.7438], ["O", 0.4507, 0.4466, 0.8608], ["O", 0.2451, 0.4705, 0.6751], ["O", 0.6522, 0.556, 0.8207], ["O", 0.4851, 0.6891, 0.7494], ["Si", 0.8384, 0.5052, 0.8775], ["Si", 0.303, 0.8663, 0.8179], ["O", 0.339, 0.9784, 0.6806], ["Si", 0.2912, 0.1439, 0.8082], ["O", 0.0241, 0.2805, 0.7605], ["O", 0.3483, 0.0372, 0.8214], ["Si", 0.8954, 0.8365, 0.7732], ["O", 0.4301, 0.4624, 0.724], ["Si", 0.9502, 0.8526, 0.657], ["O", 0.3357, 0.1642, 0.9682], ["Si", 0.517, 0.7751, 0.8185], ["O", 0.8761, 0.2167, 0.962], ["Si", 0.3011, 0.8356, 0.8796], ["O", 0.0286, 0.2665, 0.8458], ["O", 0.8523, 0.3767, 0.6859], ["O", 0.4674, 0.0109, 0.963], ["Si", 0.5122, 0.5389, 0.9309], ["O", 0.8254, 0.3596, 0.7461], ["Si", 0.7431, 0.3294, 0.7144], ["O", 0.5837, 0.8453, 0.85], ["Si", 0.0257, 0.2864, 0.9411], ["O", 0.322, 0.6802, 0.6394], ["O", 0.8455, 0.6714, 0.9641], ["Si", 0.321, 0.3937, 0.6569], ["O", 0.981, 0.5258, 0.9654], ["O", 0.7315, 0.14, 0.8501], ["O", 0.8854, 0.8912, 0.9155], ["O", 0.252, 0.0907, 0.7748], ["Si", 0.6271, 0.9911, 0.8689], ["O", 0.1655, 0.6921, 0.6864], ["O", 0.9784, 0.1731, 0.9146], ["O", 0.0234, 0.9907, 0.6348], ["Si", 0.2466, 0.0817, 0.7397], ["Si", 0.3454, 0.0019, 0.6462], ["O", 0.1637, 0.7932, 0.7978], ["Si", 0.4728, 0.6271, 0.7165], ["O", 0.2726, 0.765, 0.8472], ["O", 0.4858, 0.5007, 0.9654], ["O", 0.8375, 0.2033, 0.6378], ["O", 0.9865, 0.4869, 0.6362], ["O", 0.1068, 0.4479, 0.9259], ["Si", 0.8851, 0.2837, 0.8398], ["O", 0.9525, 0.9437, 0.9658], ["O", 0.43, 0.8473, 0.8034], ["Si", 0.9428, 0.3681, 0.7709], ["O", 0.4805, 0.3908, 0.9147], ["Si", 0.5043, 0.359, 0.8814], ["O", 0.4671, 0.4954, 0.637], ["O", 0.6678, 0.4003, 0.8756], ["O", 0.6824, 0.8294, 0.9638], ["O", 0.4035, 0.1989, 0.7278], ["Si", 0.4799, 0.4781, 0.8261], ["Si", 0.7081, 0.0438, 0.7163], ["O", 0.864, 0.7039, 0.6369], ["O", 0.1373, 0.1378, 0.7281], ["O", 0.643, 0.9411, 0.6881], ["Si", 0.0674, 0.1395, 0.8529], ["O", 0.65, 0.1555, 0.7125], ["Si", 0.8446, 0.5219, 0.9483], ["O", 0.8826, 0.11, 0.7182], ["O", 0.7129, 0.9929, 0.8983], ["O", 0.1698, 0.1518, 0.8811], ["O", 0.3978, 0.5835, 0.9184], ["O", 0.6009, 0.6758, 0.6918], ["Si", 0.1904, 0.8518, 0.6958], ["O", 0.9576, 0.0092, 0.7687], ["O", 0.2993, 0.6567, 0.9624], ["O", 0.883, 0.8072, 0.8089], ["Si", 0.825, 0.6511, 0.8249], ["O", 0.8961, 0.5743, 0.8059], ["O", 0.208, 0.9197, 0.7286], ["Si", 0.8059, 0.8069, 0.9455], ["O", 0.0598, 0.5419, 0.7702], ["O", 0.64, 0.4, 0.7091], ["Si", 0.4663, 0.346, 0.7093], ["O", 0.4017, 0.3199, 0.8097], ["O", 0.1885, 0.3032, 0.6341], ["Si", 0.2658, 0.0757, 0.8877], ["O", 0.1858, 0.8695, 0.9657], ["O", 0.2566, 0.7208, 0.9065], ["O", 0.3018, 0.0516, 0.9206], ["O", 0.9729, 0.7488, 0.7605], ["O", 0.3866, 0.6989, 0.7009], ["O", 0.6982, 0.3847, 0.9626], ["O", 0.3426, 0.1441, 0.634], ["Si", 0.6339, 0.8184, 0.7616], ["O", 0.7516, 0.7707, 0.7529], ["O", 0.1983, 0.8604, 0.633], ["O", 0.4188, 0.1899, 0.8734]]}, "structure_after_r2scan": {"lattice_angstrom": [[9.228, 5.328, 0.0], [-9.228, 5.328, 0.0], [0.0, 0.0, 45.647]], "sites_fractional": [["Si", 0.9999, 0.4979, 0.6004], ["Si", 0.1704, 0.8351, 0.5977], ["Si", 0.0041, 0.9976, 0.5999], ["Si", 0.1699, 0.3271, 0.5996], ["Si", 0.3304, 0.6667, 0.603], ["Si", 0.3346, 0.1621, 0.5985], ["Si", 0.4954, 0.4983, 0.6014], ["Si", 0.6628, 0.8286, 0.6022], ["Si", 0.5025, 0.0008, 0.5984], ["Si", 0.6697, 0.3344, 0.6008], ["Si", 0.8389, 0.6704, 0.6009], ["Si", 0.8348, 0.1694, 0.6017], ["C", 0.1661, 0.6644, 0.5873], ["C", 0.3366, 0.9994, 0.5838], ["C", 0.1678, 0.1624, 0.5854], ["C", 0.3319, 0.5013, 0.5871], ["C", 0.499, 0.8304, 0.5876], ["C", 0.5015, 0.334, 0.5877], ["C", 0.6667, 0.6644, 0.5883], ["C", 0.8328, 0.9988, 0.5892], ["C", 0.6694, 0.1679, 0.5864], ["C", 0.8348, 0.5016, 0.5869], ["C", 0.002, 0.8326, 0.5853], ["C", 0.0031, 0.3317, 0.5871], ["Si", 0.1666, 0.6656, 0.5454], ["Si", 0.3338, 0.0001, 0.5439], ["Si", 0.1666, 0.1654, 0.5447], ["Si", 0.3329, 0.5009, 0.5456], ["Si", 0.4993, 0.8319, 0.5457], ["Si", 0.5007, 0.3337, 0.5456], ["Si", 0.6664, 0.6659, 0.546], ["Si", 0.8328, 0.9999, 0.5462], ["Si", 0.6673, 0.167, 0.5452], ["Si", 0.8335, 0.5006, 0.5455], ["Si", 0.0002, 0.833, 0.5447], ["Si", 0.0005, 0.3329, 0.5456], ["C", 0.1667, 0.5, 0.5315], ["C", 0.3333, 0.8333, 0.5315], ["C", 0.1667, 1.0, 0.5315], ["C", 0.3333, 0.3333, 0.5315], ["C", 0.5, 0.6667, 0.5315], ["C", 0.5, 0.1667, 0.5315], ["C", 0.6667, 0.5, 0.5315], ["C", 0.8333, 0.8333, 0.5315], ["C", 0.6667, 1.0, 0.5315], ["C", 0.8333, 0.3333, 0.5315], ["C", 0.0, 0.6667, 0.5315], ["C", 0.0, 0.1667, 0.5315], ["Si", 0.1667, 0.5, 0.49], ["Si", 0.3333, 0.8333, 0.49], ["Si", 0.1667, 1.0, 0.49], ["Si", 0.3333, 0.3333, 0.49], ["Si", 0.5, 0.6667, 0.49], ["Si", 0.5, 0.1667, 0.49], ["Si", 0.6667, 0.5, 0.49], ["Si", 0.8333, 0.8333, 0.49], ["Si", 0.6667, 1.0, 0.49], ["Si", 0.8333, 0.3333, 0.49], ["Si", 0.0, 0.6667, 0.49], ["Si", 0.0, 0.1667, 0.49], ["C", 0.1667, 0.6667, 0.4762], ["C", 0.3333, 0.0, 0.4762], ["C", 0.1667, 0.1667, 0.4762], ["C", 0.3333, 0.5, 0.4762], ["C", 0.5, 0.8333, 0.4762], ["C", 0.5, 0.3333, 0.4762], ["C", 0.6667, 0.6667, 0.4762], ["C", 0.8333, 0.0, 0.4762], ["C", 0.6667, 0.1667, 0.4762], ["C", 0.8333, 0.5, 0.4762], ["C", 0.0, 0.8333, 0.4762], ["C", 0.0, 0.3333, 0.4762], ["Si", 0.1667, 0.6667, 0.4349], ["Si", 0.3333, 0.0, 0.4349], ["Si", 0.1667, 0.1667, 0.4349], ["Si", 0.3333, 0.5, 0.4349], ["Si", 0.5, 0.8333, 0.4349], ["Si", 0.5, 0.3333, 0.4349], ["Si", 0.6667, 0.6667, 0.4349], ["Si", 0.8333, 0.0, 0.4349], ["Si", 0.6667, 0.1667, 0.4349], ["Si", 0.8333, 0.5, 0.4349], ["Si", 0.0, 0.8333, 0.4349], ["Si", 0.0, 0.3333, 0.4349], ["C", 1.0, 0.5, 0.4212], ["C", 0.1667, 0.8333, 0.4212], ["C", 0.0, 0.0, 0.4212], ["C", 0.1667, 0.3333, 0.4212], ["C", 0.3333, 0.6667, 0.4212], ["C", 0.3333, 0.1667, 0.4212], ["C", 0.5, 0.5, 0.4212], ["C", 0.6667, 0.8333, 0.4212], ["C", 0.5, 1.0, 0.4212], ["C", 0.6667, 0.3333, 0.4212], ["C", 0.8333, 0.6667, 0.4212], ["C", 0.8333, 0.1667, 0.4212], ["Si", 1.0, 0.5, 0.3797], ["Si", 0.1667, 0.8333, 0.3797], ["Si", 0.0, 0.0, 0.3797], ["Si", 0.1667, 0.3333, 0.3797], ["Si", 0.3333, 0.6667, 0.3797], ["Si", 0.3333, 0.1667, 0.3797], ["Si", 0.5, 0.5, 0.3797], ["Si", 0.6667, 0.8333, 0.3797], ["Si", 0.5, 1.0, 0.3797], ["Si", 0.6667, 0.3333, 0.3797], ["Si", 0.8333, 0.6667, 0.3797], ["Si", 0.8333, 0.1667, 0.3797], ["C", 0.1667, 0.6667, 0.3659], ["C", 0.3333, 0.0, 0.3659], ["C", 0.1667, 0.1667, 0.3659], ["C", 0.3333, 0.5, 0.3659], ["C", 0.5, 0.8333, 0.3659], ["C", 0.5, 0.3333, 0.3659], ["C", 0.6667, 0.6667, 0.3659], ["C", 0.8333, 0.0, 0.3659], ["C", 0.6667, 0.1667, 0.3659], ["C", 0.8333, 0.5, 0.3659], ["C", 0.0, 0.8333, 0.3659], ["C", 0.0, 0.3333, 0.3659], ["H", 0.1667, 0.6667, 0.3425], ["H", 0.3333, 0.0, 0.3425], ["H", 0.1667, 0.1667, 0.3425], ["H", 0.3333, 0.5, 0.3425], ["H", 0.5, 0.8333, 0.3425], ["H", 0.5, 0.3333, 0.3425], ["H", 0.6667, 0.6667, 0.3425], ["H", 0.8333, 0.0, 0.3425], ["H", 0.6667, 0.1667, 0.3425], ["H", 0.8333, 0.5, 0.3425], ["H", 0.0, 0.8333, 0.3425], ["H", 0.0, 0.3333, 0.3425], ["Si", 0.9982, 0.5059, 0.001], ["Si", 0.1682, 0.8384, 0.0014], ["Si", 0.9897, 0.9895, 0.9995], ["Si", 0.163, 0.3275, 0.0], ["Si", 0.3252, 0.6628, 0.9978], ["Si", 0.3315, 0.1682, 0.0029], ["Si", 0.4962, 0.5002, 0.0004], ["Si", 0.6671, 0.8353, 0.9991], ["Si", 0.496, 0.0025, 0.9989], ["Si", 0.6683, 0.3405, 0.9988], ["Si", 0.8351, 0.6682, 0.0023], ["Si", 0.8399, 0.1762, 0.9978], ["C", 0.1661, 0.6696, 0.0136], ["C", 0.3344, 0.0021, 0.0158], ["C", 0.1602, 0.1613, 0.0139], ["C", 0.3291, 0.499, 0.0131], ["C", 0.4967, 0.8326, 0.0109], ["C", 0.5011, 0.3364, 0.0138], ["C", 0.6664, 0.668, 0.0135], ["C", 0.8311, 0.0048, 0.013], ["C", 0.6678, 0.1702, 0.0108], ["C", 0.8313, 0.5012, 0.015], ["C", 0.9999, 0.832, 0.0151], ["C", 0.0018, 0.3391, 0.0135], ["Si", 0.1668, 0.667, 0.0551], ["Si", 0.3336, 0.9999, 0.0559], ["Si", 0.1645, 0.1649, 0.0551], ["Si", 0.332, 0.4998, 0.0547], ["Si", 0.4991, 0.833, 0.054], ["Si", 0.501, 0.3341, 0.0552], ["Si", 0.6666, 0.6668, 0.0551], ["Si", 0.833, 0.0015, 0.0546], ["Si", 0.6669, 0.1672, 0.054], ["Si", 0.8327, 0.5, 0.0558], ["Si", 0.0003, 0.8332, 0.0558], ["Si", 0.0004, 0.3343, 0.0549], ["C", 0.1667, 0.5, 0.0688], ["C", 0.3333, 0.8333, 0.0688], ["C", 0.1667, 1.0, 0.0688], ["C", 0.3333, 0.3333, 0.0688], ["C", 0.5, 0.6667, 0.0688], ["C", 0.5, 0.1667, 0.0688], ["C", 0.6667, 0.5, 0.0688], ["C", 0.8333, 0.8333, 0.0688], ["C", 0.6667, 1.0, 0.0688], ["C", 0.8333, 0.3333, 0.0688], ["C", 0.0, 0.6667, 0.0688], ["C", 0.0, 0.1667, 0.0688], ["Si", 0.1667, 0.5, 0.1103], ["Si", 0.3333, 0.8333, 0.1103], ["Si", 0.1667, 1.0, 0.1103], ["Si", 0.3333, 0.3333, 0.1103], ["Si", 0.5, 0.6667, 0.1103], ["Si", 0.5, 0.1667, 0.1103], ["Si", 0.6667, 0.5, 0.1103], ["Si", 0.8333, 0.8333, 0.1103], ["Si", 0.6667, 1.0, 0.1103], ["Si", 0.8333, 0.3333, 0.1103], ["Si", 0.0, 0.6667, 0.1103], ["Si", 0.0, 0.1667, 0.1103], ["C", 0.1667, 0.6667, 0.1241], ["C", 0.3333, 0.0, 0.1241], ["C", 0.1667, 0.1667, 0.1241], ["C", 0.3333, 0.5, 0.1241], ["C", 0.5, 0.8333, 0.1241], ["C", 0.5, 0.3333, 0.1241], ["C", 0.6667, 0.6667, 0.1241], ["C", 0.8333, 0.0, 0.1241], ["C", 0.6667, 0.1667, 0.1241], ["C", 0.8333, 0.5, 0.1241], ["C", 0.0, 0.8333, 0.1241], ["C", 0.0, 0.3333, 0.1241], ["Si", 0.1667, 0.6667, 0.1655], ["Si", 0.3333, 0.0, 0.1655], ["Si", 0.1667, 0.1667, 0.1655], ["Si", 0.3333, 0.5, 0.1655], ["Si", 0.5, 0.8333, 0.1655], ["Si", 0.5, 0.3333, 0.1655], ["Si", 0.6667, 0.6667, 0.1655], ["Si", 0.8333, 0.0, 0.1655], ["Si", 0.6667, 0.1667, 0.1655], ["Si", 0.8333, 0.5, 0.1655], ["Si", 0.0, 0.8333, 0.1655], ["Si", 0.0, 0.3333, 0.1655], ["C", 1.0, 0.5, 0.1792], ["C", 0.1667, 0.8333, 0.1792], ["C", 0.0, 0.0, 0.1792], ["C", 0.1667, 0.3333, 0.1792], ["C", 0.3333, 0.6667, 0.1792], ["C", 0.3333, 0.1667, 0.1792], ["C", 0.5, 0.5, 0.1792], ["C", 0.6667, 0.8333, 0.1792], ["C", 0.5, 1.0, 0.1792], ["C", 0.6667, 0.3333, 0.1792], ["C", 0.8333, 0.6667, 0.1792], ["C", 0.8333, 0.1667, 0.1792], ["Si", 1.0, 0.5, 0.2206], ["Si", 0.1667, 0.8333, 0.2206], ["Si", 0.0, 0.0, 0.2206], ["Si", 0.1667, 0.3333, 0.2206], ["Si", 0.3333, 0.6667, 0.2206], ["Si", 0.3333, 0.1667, 0.2206], ["Si", 0.5, 0.5, 0.2206], ["Si", 0.6667, 0.8333, 0.2206], ["Si", 0.5, 1.0, 0.2206], ["Si", 0.6667, 0.3333, 0.2206], ["Si", 0.8333, 0.6667, 0.2206], ["Si", 0.8333, 0.1667, 0.2206], ["C", 0.1667, 0.6667, 0.2345], ["C", 0.3333, 0.0, 0.2345], ["C", 0.1667, 0.1667, 0.2345], ["C", 0.3333, 0.5, 0.2345], ["C", 0.5, 0.8333, 0.2345], ["C", 0.5, 0.3333, 0.2345], ["C", 0.6667, 0.6667, 0.2345], ["C", 0.8333, 0.0, 0.2345], ["C", 0.6667, 0.1667, 0.2345], ["C", 0.8333, 0.5, 0.2345], ["C", 0.0, 0.8333, 0.2345], ["C", 0.0, 0.3333, 0.2345], ["H", 0.1667, 0.6667, 0.2579], ["H", 0.3333, 0.0, 0.2579], ["H", 0.1667, 0.1667, 0.2579], ["H", 0.3333, 0.5, 0.2579], ["H", 0.5, 0.8333, 0.2579], ["H", 0.5, 0.3333, 0.2579], ["H", 0.6667, 0.6667, 0.2579], ["H", 0.8333, 0.0, 0.2579], ["H", 0.6667, 0.1667, 0.2579], ["H", 0.8333, 0.5, 0.2579], ["H", 0.0, 0.8333, 0.2579], ["H", 0.0, 0.3333, 0.2579], ["O", 0.0498, 0.8428, 0.6815], ["Si", 0.6696, 0.8119, 0.6727], ["O", 0.1927, 0.8981, 0.877], ["O", 0.868, 0.5233, 0.9135], ["O", 0.1364, 0.0938, 0.8256], ["O", 0.4308, 0.5825, 0.8183], ["O", 0.9049, 0.4032, 0.8614], ["O", 0.6947, 0.3403, 0.6367], ["O", 0.8362, 0.8653, 0.6773], ["O", 0.4643, 0.9491, 0.8798], ["O", 0.6494, 0.8195, 0.7966], ["O", 0.6738, 0.6513, 0.9264], ["O", 0.6522, 0.9491, 0.7476], ["Si", 0.3231, 0.0151, 0.9532], ["O", 0.9071, 0.9946, 0.8649], ["Si", 0.8695, 0.0059, 0.8992], ["O", 0.8736, 0.294, 0.8046], ["O", 0.6406, 0.8091, 0.6377], ["Si", 0.2726, 0.6299, 0.6742], ["O", 0.378, 0.3065, 0.6786], ["O", 0.1463, 0.2986, 0.9645], ["Si", 0.2575, 0.5899, 0.9284], ["O", 0.8653, 0.6323, 0.859], ["O", 0.4884, 0.0042, 0.634], ["Si", 0.8382, 0.3433, 0.651], ["Si", 0.0239, 0.6453, 0.7822], ["Si", 0.9927, 0.1164, 0.7436], ["O", 0.4571, 0.4396, 0.861], ["O", 0.2495, 0.4661, 0.676], ["O", 0.6494, 0.5349, 0.8192], ["O", 0.4782, 0.675, 0.75], ["Si", 0.8331, 0.4885, 0.8778], ["Si", 0.298, 0.8503, 0.8177], ["O", 0.3351, 0.974, 0.6806], ["Si", 0.2845, 0.1271, 0.8086], ["O", 0.0148, 0.2587, 0.7613], ["O", 0.3416, 0.0201, 0.8215], ["Si", 0.8894, 0.8144, 0.7725], ["O", 0.4267, 0.4509, 0.7248], ["Si", 0.9459, 0.8449, 0.657], ["O", 0.3318, 0.1578, 0.9677], ["Si", 0.5154, 0.7599, 0.8189], ["O", 0.8725, 0.2115, 0.9621], ["Si", 0.2937, 0.8221, 0.8794], ["O", 0.0232, 0.2509, 0.8457], ["O", 0.846, 0.3615, 0.686], ["O", 0.4678, 0.0081, 0.9633], ["Si", 0.5081, 0.5281, 0.9308], ["O", 0.8209, 0.3445, 0.7465], ["Si", 0.7385, 0.315, 0.7148], ["O", 0.5806, 0.8288, 0.8505], ["Si", 0.0206, 0.2775, 0.9412], ["O", 0.3203, 0.6723, 0.6395], ["O", 0.8427, 0.6654, 0.9637], ["Si", 0.3222, 0.3885, 0.657], ["O", 0.98, 0.5222, 0.9654], ["O", 0.7257, 0.1237, 0.85], ["O", 0.8822, 0.8812, 0.9156], ["O", 0.247, 0.0773, 0.7751], ["Si", 0.6214, 0.9756, 0.8689], ["O", 0.1637, 0.6861, 0.6858], ["O", 0.9715, 0.1628, 0.9148], ["O", 0.0158, 0.9847, 0.6352], ["Si", 0.2428, 0.0702, 0.7399], ["Si", 0.3431, 0.9989, 0.6462], ["O", 0.1642, 0.7786, 0.7961], ["Si", 0.464, 0.6141, 0.7169], ["O", 0.2602, 0.7489, 0.8472], ["O", 0.482, 0.493, 0.9654], ["O", 0.835, 0.1974, 0.6376], ["O", 0.9831, 0.4808, 0.6364], ["O", 0.1015, 0.4385, 0.9257], ["Si", 0.8794, 0.2676, 0.84], ["O", 0.9475, 0.9368, 0.9659], ["O", 0.428, 0.833, 0.8045], ["Si", 0.9369, 0.3497, 0.7713], ["O", 0.4795, 0.3798, 0.915], ["Si", 0.5021, 0.3458, 0.8817], ["O", 0.4668, 0.4893, 0.6369], ["O", 0.6634, 0.3791, 0.8761], ["O", 0.6785, 0.8234, 0.9636], ["O", 0.3994, 0.1881, 0.7281], ["Si", 0.4787, 0.4629, 0.8261], ["Si", 0.704, 0.0292, 0.7164], ["O", 0.8625, 0.698, 0.6366], ["O", 0.1343, 0.1265, 0.7282], ["O", 0.6377, 0.9285, 0.688], ["Si", 0.061, 0.1238, 0.8532], ["O", 0.6454, 0.1411, 0.7133], ["Si", 0.8423, 0.5149, 0.9484], ["O", 0.8785, 0.0953, 0.7178], ["O", 0.7062, 0.9795, 0.8986], ["O", 0.1622, 0.1375, 0.8818], ["O", 0.3902, 0.5678, 0.9181], ["O", 0.5883, 0.661, 0.6913], ["Si", 0.1875, 0.8448, 0.6955], ["O", 0.9517, 0.9867, 0.7674], ["O", 0.2965, 0.6476, 0.9623], ["O", 0.8784, 0.7877, 0.8082], ["Si", 0.8214, 0.6323, 0.8245], ["O", 0.8992, 0.5592, 0.8066], ["O", 0.2031, 0.9082, 0.7287], ["Si", 0.8014, 0.7991, 0.9457], ["O", 0.0577, 0.5225, 0.7704], ["O", 0.6366, 0.3871, 0.7098], ["Si", 0.4636, 0.3358, 0.7097], ["O", 0.394, 0.3029, 0.8106], ["O", 0.1884, 0.3028, 0.6343], ["Si", 0.2605, 0.0634, 0.8879], ["O", 0.185, 0.8651, 0.9657], ["O", 0.2521, 0.7096, 0.9066], ["O", 0.3052, 0.0419, 0.9202], ["O", 0.9655, 0.7248, 0.76], ["O", 0.3802, 0.6915, 0.7023], ["O", 0.6967, 0.3789, 0.9628], ["O", 0.3395, 0.1406, 0.634], ["Si", 0.6296, 0.8012, 0.7619], ["O", 0.7429, 0.7479, 0.7529], ["O", 0.1971, 0.8575, 0.633], ["O", 0.4105, 0.1781, 0.8727]]}, "definitions": "The barrier for holes is the channel's valence edge less the insulator's, and that for electrons is the insulator's conduction edge less the channel's. By our own rule, the glass's valence edge passes over one filled level for every 20 anions, which in oxides usually puts it 0.2 to 0.7 eV under the highest, and with nitrogen can put it further. Its conduction edge passes over up to as many empty levels that are spread over fewer than ten atoms.", "notes_on_the_results": {"known_limit": "Against 12 measured cases on GaN and SiC, ten of this method's conduction edges were within about 0.8 eV, as often high as low. MgO's was about 3 eV too low, and that of an oxide of Al and Ti 1.5 eV too high. So a change in the barrier for electrons between insulators was no better than predicting none. "}, "run_times": ["r²SCAN and HSE06 on the channel's crystal (8 atoms): 8 s on 16 vCPUs (Intel Xeon).", "melt, quench and vibrations of the glass with PET-MAD, 6 runs (117 atoms): 2,438 to 2,602 s each on 4 vCPUs (AMD EPYC).", "r²SCAN relaxation of the glass in the DFT code, 6 runs (117 atoms): 114 to 294 s each on 16 vCPUs (AMD EPYC, Intel Xeon).", "levels of the glass in the DFT code, once with HSE06 and twice with dielectric-dependent PBE0, 6 runs (117 atoms): 205 to 374 s each on 16 vCPUs (AMD EPYC, Intel Xeon).", "melt and quench of the insulator on the channel with PET-MAD, 10 runs (288 atoms): 740 to 2,058 s each on 16 vCPUs (AMD EPYC, Intel Xeon).", "r²SCAN relaxation of the stack in the DFT code, 10 runs (384 atoms): 130 to 495 s each on 16 vCPUs (AMD EPYC, Intel Xeon)."]}